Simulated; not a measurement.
{"material": "amorphous Si₀.₈Hf₀.₂O₂ on monolayer MoS₂", "family": "amorphous insulators on monolayer channels", "design": {"channel": "MoS2", "host": "Si", "guest": "Hf", "share": 0.2, "nitrogen": 0}, "what": "one periodic stack of amorphous Si₀.₈Hf₀.₂O₂ and monolayer MoS₂, with two interfaces", "formula": "Hf8Mo12H8O84S24Si32", "method": "A stack is periodic, with one perfect trigonal prismatic sheet of 12 formula units between the two faces of a film of the insulator. The film was melted and quenched alone by the learned potential PET-MAD, with every mass set to 25 u, and four hydrogens on each face, which extra anions balance (two H₂O in an oxide). Restraints kept it within 21 Å, the anions apart, and each hydrogen on an anion near its face. That potential, with D3's dispersion, laid the sheet on the film and set the stack's height. Then r²SCAN+rVV10 relaxed its atoms for up to about eight steps at Γ, and r²SCAN at one other k-point lined up the sheet and the film's middle by the potentials at their atoms. The insulator's edges are medians over 6 cells of the glass alone, which PET-MAD quenched and r²SCAN relaxed. They are from PBE0 with 1/ε∞ of exact exchange, in one snapshot of PET-MAD's zero-point and 300 K vibrations. The sheet is cut from the 2H crystal, as r²SCAN+rVV10 relaxes that. Its edges are the free sheet's in HSE06, each moved as spin–orbit coupling moves r²SCAN's. The code is our DFT code, but for the crystal, the spin–orbit shifts and the glass's ε∞, which are VASP's.", "check_against_measurements": {"summary": "This method failed its check, against 20 barriers for holes by photoemission on MoS₂ and WS₂ of one or more layers. A change of insulator was 1.31 eV off (root mean square), where 0.5 was allowed and predicting no change gives 1.28. The values were 1.0 eV off, and the worst, one each of TiO₂ and ZnO, 2.5 eV. Three changes of channel on silica were 0.95 eV off, against 0.57. Six conduction edges by internal photoemission were from 0.4 eV too low to 1.4 eV too high. These figures are from before hydrogen was tethered to the anions in the melt. The channel's gap, which the barrier for electrons subtracts, is unchecked, as are the density, the permittivity and the bonds.", "properties": {}}, "caveats": ["The barriers rest on the dipoles of the film's faces, which the potential and the assumed amount of hydrogen set, and the standard errors leave that out. The potential feels no long-range field, and nothing keeps a film unpolarised. So a stack's barriers are for the film's middle, between faces whose own can differ by 2 eV. An insulator that is grown on a sheet may meet it quite differently, and its screening of the sheet's gap isn't included.", "A stack has a gap if r²SCAN gives it over 0.3 eV at its one k-point. The others are averaged in, and the mean is unsound if they are the majority.", "By our own rule, a cell is partly crystallised if its cations' strongest Bragg peak is over half a perfect crystal's. Glassy ones have 0.15 to 0.4 of it, and some lie between.", "The hybrid's gaps of these glasses can miss those of real films by about 2 eV either way. Silica's is 9.9 eV against a measured 8.9 (Afanas'ev and Stesmans, 2000).", "The quick quench leaves defects in some films, such as molecules of water, or silicon with under four anions."], "against_photoemission": "This very pair wasn't compared. In the check's SiO₂ on monolayer MoS₂, the insulator's conduction edge over the channel's valence edge is 1.41 eV above one group's measured value. In the check's SiO₂ on multilayer MoS₂, the insulator's conduction edge over the channel's valence edge is 0.97 eV above one group's measured value. This design may miss by another amount.", "this_stack": {"electron_barrier_ev": 3.02, "hole_barrier_ev": 3.848, "r2scan_gap_at_one_k_point_ev": 2.119}, "mean_of_all_stacks": {"electron_barrier_ev": 3.013, "hole_barrier_ev": 3.854, "percent_with_a_gap": 100.0}, "partly_crystallised": false, "strongest_bragg_peak_of_the_cations": 0.349, "closest_pair_across_without_hydrogen": {"atoms": "S–O", "angstrom": 2.86}, "hydrogens_on_no_anion": 0, "oxygens_with_two_or_more_hydrogens": 0, "silicons_with_under_four_anions": 0, "quench_ps": 13.8, "structure_from_learned_potential": {"lattice_angstrom": [[11.0, 0.0, 0.0], [-5.5, 9.526, 0.0], [0.0, 0.0, 27.414]], "sites_fractional": [["Mo", 0.194, 0.6762, 0.0482], ["S", 0.8635, 0.3429, 0.9931], ["S", 0.8607, 0.3419, 0.1055], ["Mo", 0.3596, 0.0085, 0.0483], ["S", 0.0264, 0.6749, 0.9917], ["S", 0.028, 0.6774, 0.1051], ["Mo", 0.1954, 0.1758, 0.0477], ["S", 0.86, 0.841, 0.9912], ["S", 0.8617, 0.8434, 0.1048], ["Mo", 0.3612, 0.509, 0.0485], ["S", 0.0283, 0.1767, 0.9913], ["S", 0.0294, 0.1752, 0.1039], ["Mo", 0.5268, 0.8418, 0.0475], ["S", 0.1943, 0.5089, 0.9918], ["S", 0.1948, 0.5105, 0.1053], ["Mo", 0.5271, 0.343, 0.0491], ["S", 0.1941, 0.009, 0.9913], ["S", 0.1934, 0.0093, 0.1046], ["Mo", 0.6944, 0.6763, 0.0488], ["S", 0.3625, 0.3434, 0.9915], ["S", 0.3597, 0.3421, 0.1053], ["Mo", 0.8611, 0.0082, 0.0476], ["S", 0.5279, 0.6748, 0.9916], ["S", 0.5275, 0.6771, 0.105], ["Mo", 0.6942, 0.1756, 0.0484], ["S", 0.3602, 0.8427, 0.9911], ["S", 0.3608, 0.8424, 0.1047], ["Mo", 0.8607, 0.5093, 0.049], ["S", 0.5269, 0.1766, 0.9924], ["S", 0.5269, 0.1751, 0.1053], ["Mo", 0.0271, 0.8427, 0.048], ["S", 0.6934, 0.5095, 0.9929], ["S", 0.6943, 0.5102, 0.1059], ["Mo", 0.0288, 0.3428, 0.0489], ["S", 0.6941, 0.0097, 0.991], ["S", 0.6938, 0.0079, 0.1038], ["Si", 0.0302, 0.0664, 0.6738], ["O", 0.2113, 0.7622, 0.3089], ["O", 0.24, 0.8577, 0.2169], ["O", 0.7158, 0.565, 0.2767], ["O", 0.6722, 0.8247, 0.371], ["O", 0.1137, 0.8465, 0.3816], ["O", 0.3298, 0.2154, 0.5601], ["Hf", 0.4565, 0.4254, 0.417], ["Hf", 0.9804, 0.0138, 0.7847], ["O", 0.1076, 0.3783, 0.8216], ["Si", 0.9408, 0.4419, 0.4868], ["Si", 0.4819, 0.7012, 0.8484], ["Si", 0.4882, 0.9734, 0.3493], ["O", 0.083, 0.7659, 0.5825], ["O", 0.5537, 0.7775, 0.5625], ["O", 0.9997, 0.1096, 0.8483], ["O", 0.3485, 0.7321, 0.7216], ["O", 0.8419, 0.8601, 0.4506], ["O", 0.6377, 0.6016, 0.415], ["Si", 0.7505, 0.3185, 0.5762], ["Si", 0.1091, 0.7419, 0.5253], ["O", 0.2787, 0.4271, 0.4217], ["O", 0.4473, 0.2743, 0.3769], ["O", 0.5925, 0.7774, 0.4669], ["Si", 0.693, 0.2423, 0.8676], ["O", 0.357, 0.5536, 0.8705], ["O", 0.9949, 0.8372, 0.823], ["O", 0.2597, 0.8974, 0.8585], ["Si", 0.444, 0.6599, 0.7342], ["O", 0.8932, 0.7927, 0.3266], ["O", 0.5169, 0.8703, 0.3127], ["O", 0.2078, 0.0248, 0.7868], ["Si", 0.0494, 0.9199, 0.3394], ["O", 0.4564, 0.8322, 0.8584], ["O", 0.4936, 0.6937, 0.7901], ["O", 0.0912, 0.5137, 0.73], ["O", 0.8138, 0.3353, 0.5214], ["O", 0.4711, 0.338, 0.2871], ["Si", 0.2912, 0.221, 0.5039], ["Si", 0.947, 0.4957, 0.3846], ["O", 0.4165, 0.2217, 0.6451], ["O", 0.832, 0.0205, 0.5526], ["O", 0.334, 0.4899, 0.7325], ["Si", 0.7518, 0.2219, 0.3414], ["O", 0.8659, 0.0753, 0.201], ["O", 0.67, 0.3054, 0.3261], ["Si", 0.191, 0.4031, 0.4723], ["Si", 0.7321, 0.8155, 0.6696], ["Si", 0.4306, 0.9609, 0.8489], ["O", 0.8923, 0.921, 0.6966], ["O", 0.3459, 0.0373, 0.7106], ["O", 0.1183, 0.6061, 0.3885], ["O", 0.4462, 0.0233, 0.7936], ["Hf", 0.0542, 0.9368, 0.4421], ["O", 0.2768, 0.8109, 0.5151], ["O", 0.102, 0.1663, 0.7218], ["O", 0.1426, 0.9529, 0.2905], ["Si", 0.719, 0.5783, 0.5968], ["O", 0.7217, 0.9374, 0.6384], ["O", 0.7946, 0.865, 0.7905], ["O", 0.987, 0.6947, 0.2582], ["O", 0.2664, 0.6853, 0.6067], ["O", 0.581, 0.2412, 0.5721], ["O", 0.5508, 0.4595, 0.5961], ["O", 0.9776, 0.1407, 0.6349], ["O", 0.4757, 0.3598, 0.8584], ["O", 0.4372, 0.0721, 0.3198], ["O", 0.8327, 0.2267, 0.8602], ["Si", 0.4727, 0.2897, 0.5919], ["O", 0.8973, 0.3361, 0.3671], ["O", 0.1561, 0.7565, 0.7745], ["O", 0.7904, 0.2096, 0.6047], ["O", 0.7939, 0.4768, 0.5991], ["O", 0.0336, 0.7893, 0.4863], ["O", 0.6368, 0.087, 0.3747], ["O", 0.8297, 0.62, 0.885], ["O", 0.6241, 0.7202, 0.8721], ["O", 0.893, 0.5644, 0.3441], ["Si", 0.1498, 0.8191, 0.2658], ["O", 0.2863, 0.5314, 0.5082], ["O", 0.5145, 0.6022, 0.3138], ["Si", 0.5987, 0.7762, 0.3182], ["Si", 0.9602, 0.2276, 0.831], ["Si", 0.5018, 0.2442, 0.3266], ["O", 0.7827, 0.1556, 0.2943], ["Si", 0.3044, 0.0603, 0.6566], ["Hf", 0.1311, 0.3664, 0.749], ["Si", 0.2037, 0.7645, 0.3678], ["O", 0.7494, 0.6933, 0.6411], ["O", 0.1435, 0.0289, 0.6524], ["Si", 0.3713, 0.0972, 0.7644], ["Hf", 0.3598, 0.7047, 0.544], ["O", 0.1332, 0.7347, 0.6779], ["Si", 0.1518, 0.8668, 0.8128], ["O", 0.6659, 0.308, 0.8189], ["O", 0.5518, 0.0914, 0.8801], ["O", 0.0508, 0.0305, 0.3762], ["O", 0.2227, 0.0737, 0.4751], ["O", 0.3165, 0.946, 0.6234], ["Si", 0.5629, 0.3723, 0.8089], ["Si", 0.1825, 0.6845, 0.7259], ["O", 0.656, 0.5334, 0.7919], ["Hf", 0.7207, 0.8253, 0.5261], ["Si", 0.1979, 0.7791, 0.6231], ["Hf", 0.7128, 0.0104, 0.2443], ["Si", 0.8677, 0.648, 0.3007], ["O", 0.034, 0.3779, 0.4649], ["Hf", 0.7645, 0.7026, 0.8324], ["O", 0.5895, 0.7314, 0.702], ["O", 0.7589, 0.6758, 0.5485], ["Si", 0.5483, 0.5054, 0.2745], ["O", 0.9278, 0.1816, 0.7732], ["O", 0.4374, 0.3388, 0.4794], ["O", 0.3639, 0.8656, 0.3864], ["O", 0.4963, 0.5154, 0.2204], ["O", 0.7199, 0.3485, 0.912], ["Si", 0.826, 0.08, 0.606], ["Si", 0.6859, 0.7653, 0.4236], ["O", 0.6969, 0.8346, 0.2705], ["O", 0.169, 0.262, 0.4993], ["O", 0.8826, 0.4849, 0.4387], ["O", 0.4509, 0.2651, 0.7681], ["O", 0.0425, 0.5735, 0.5201], ["O", 0.5403, 0.9849, 0.2119], ["H", 0.342, 0.8992, 0.219], ["H", 0.5431, 0.0268, 0.1808], ["H", 0.9415, 0.1078, 0.178], ["H", 0.5432, 0.6048, 0.2042], ["H", 0.7575, 0.448, 0.9027], ["H", 0.4353, 0.4195, 0.8638], ["H", 0.2642, 0.5039, 0.8557], ["H", 0.9209, 0.6666, 0.8999]]}, "structure_after_r2scan": {"lattice_angstrom": [[11.0, 0.0, 0.0], [-5.5, 9.526, 0.0], [0.0, 0.0, 27.414]], "sites_fractional": [["Mo", 0.2154, 0.6691, 0.05], ["S", 0.8845, 0.3364, 0.9939], ["S", 0.8822, 0.3356, 0.1075], ["Mo", 0.3817, 0.002, 0.0502], ["S", 0.048, 0.6686, 0.993], ["S", 0.049, 0.6696, 0.107], ["Mo", 0.2169, 0.1696, 0.0497], ["S", 0.8817, 0.8353, 0.9929], ["S", 0.8832, 0.8372, 0.1071], ["Mo", 0.3824, 0.5027, 0.0503], ["S", 0.0499, 0.1705, 0.9929], ["S", 0.0502, 0.169, 0.1063], ["Mo", 0.5487, 0.8361, 0.0497], ["S", 0.2158, 0.5023, 0.9932], ["S", 0.2163, 0.5036, 0.1074], ["Mo", 0.5489, 0.3365, 0.0506], ["S", 0.216, 0.0025, 0.9928], ["S", 0.2154, 0.0027, 0.1069], ["Mo", 0.7159, 0.67, 0.0506], ["S", 0.3836, 0.337, 0.993], ["S", 0.3818, 0.3358, 0.1072], ["Mo", 0.8825, 0.0025, 0.0495], ["S", 0.549, 0.6689, 0.9933], ["S", 0.5488, 0.6704, 0.1073], ["Mo", 0.7162, 0.1695, 0.05], ["S", 0.3819, 0.836, 0.9928], ["S", 0.3818, 0.8352, 0.1069], ["Mo", 0.8819, 0.5023, 0.0504], ["S", 0.5482, 0.1694, 0.9939], ["S", 0.549, 0.1688, 0.1071], ["Mo", 0.0489, 0.8362, 0.0499], ["S", 0.7148, 0.5035, 0.9942], ["S", 0.7158, 0.5032, 0.1077], ["Mo", 0.0498, 0.3367, 0.0506], ["S", 0.7156, 0.003, 0.9925], ["S", 0.716, 0.0019, 0.1062], ["Si", 0.0359, 0.0657, 0.6739], ["O", 0.1851, 0.7699, 0.3099], ["O", 0.2042, 0.8554, 0.2171], ["O", 0.6856, 0.5683, 0.2792], ["O", 0.6405, 0.8313, 0.3742], ["O", 0.0884, 0.8544, 0.3823], ["O", 0.3285, 0.2155, 0.5613], ["Hf", 0.4421, 0.4231, 0.4178], ["Hf", 0.9857, 0.0077, 0.7839], ["O", 0.1082, 0.3751, 0.8197], ["Si", 0.9332, 0.4468, 0.4863], ["Si", 0.4865, 0.6963, 0.8479], ["Si", 0.4619, 0.9771, 0.3485], ["O", 0.0903, 0.7773, 0.5783], ["O", 0.5546, 0.776, 0.5657], ["O", 0.0042, 0.1054, 0.8466], ["O", 0.3545, 0.7276, 0.7186], ["O", 0.815, 0.8652, 0.4529], ["O", 0.603, 0.6138, 0.4228], ["Si", 0.7515, 0.3208, 0.5781], ["Si", 0.1101, 0.7551, 0.5205], ["O", 0.2529, 0.3983, 0.4203], ["O", 0.4662, 0.289, 0.3785], ["O", 0.5728, 0.8048, 0.4728], ["Si", 0.6961, 0.2365, 0.8666], ["O", 0.3611, 0.5487, 0.8696], ["O", 0.9992, 0.8288, 0.8198], ["O", 0.2621, 0.8864, 0.8549], ["Si", 0.4478, 0.6552, 0.7338], ["O", 0.8641, 0.7955, 0.3295], ["O", 0.4795, 0.8636, 0.3147], ["O", 0.2132, 0.0203, 0.7851], ["Si", 0.0206, 0.9245, 0.3404], ["O", 0.4635, 0.8286, 0.858], ["O", 0.4967, 0.6911, 0.7894], ["O", 0.0961, 0.5095, 0.7261], ["O", 0.817, 0.3394, 0.5239], ["O", 0.4439, 0.3412, 0.2898], ["Si", 0.2793, 0.2354, 0.5083], ["Si", 0.921, 0.498, 0.3849], ["O", 0.4182, 0.2228, 0.6459], ["O", 0.8355, 0.0232, 0.5556], ["O", 0.3376, 0.485, 0.7327], ["Si", 0.7357, 0.2218, 0.3371], ["O", 0.8956, 0.0648, 0.2077], ["O", 0.6537, 0.298, 0.3139], ["Si", 0.1835, 0.413, 0.471], ["Si", 0.736, 0.8161, 0.6704], ["Si", 0.4342, 0.9544, 0.847], ["O", 0.898, 0.9202, 0.6965], ["O", 0.3477, 0.0301, 0.7086], ["O", 0.0917, 0.6126, 0.3883], ["O", 0.4505, 0.0163, 0.7914], ["Hf", 0.0287, 0.9463, 0.443], ["O", 0.2758, 0.8302, 0.5064], ["O", 0.111, 0.1638, 0.7216], ["O", 0.1112, 0.9558, 0.291], ["Si", 0.7194, 0.5798, 0.5967], ["O", 0.7255, 0.941, 0.6409], ["O", 0.7998, 0.8588, 0.7896], ["O", 0.9563, 0.6946, 0.2611], ["O", 0.2801, 0.7007, 0.5917], ["O", 0.582, 0.2425, 0.573], ["O", 0.5514, 0.4605, 0.5961], ["O", 0.9818, 0.1436, 0.6368], ["O", 0.4781, 0.3505, 0.8564], ["O", 0.4101, 0.0752, 0.3192], ["O", 0.8332, 0.2173, 0.8581], ["Si", 0.4729, 0.2906, 0.5927], ["O", 0.8739, 0.3411, 0.3653], ["O", 0.1595, 0.7541, 0.7681], ["O", 0.7919, 0.2119, 0.6068], ["O", 0.7946, 0.4792, 0.6002], ["O", 0.0262, 0.8031, 0.4844], ["O", 0.6152, 0.0919, 0.3709], ["O", 0.8349, 0.613, 0.8834], ["O", 0.6286, 0.7128, 0.8708], ["O", 0.8566, 0.5647, 0.3476], ["Si", 0.1183, 0.8213, 0.267], ["O", 0.2908, 0.5653, 0.4926], ["O", 0.4875, 0.6055, 0.3172], ["Si", 0.5689, 0.7801, 0.3205], ["Si", 0.9628, 0.2221, 0.8291], ["Si", 0.4899, 0.249, 0.3243], ["O", 0.783, 0.1531, 0.2951], ["Si", 0.3078, 0.059, 0.6553], ["Hf", 0.1341, 0.3628, 0.7476], ["Si", 0.1785, 0.7727, 0.3688], ["O", 0.7538, 0.6962, 0.6406], ["O", 0.146, 0.0263, 0.6507], ["Si", 0.3764, 0.0913, 0.7625], ["Hf", 0.3828, 0.7374, 0.5288], ["O", 0.1464, 0.7281, 0.6703], ["Si", 0.1559, 0.8594, 0.809], ["O", 0.6722, 0.3051, 0.8179], ["O", 0.5522, 0.0869, 0.8782], ["O", 0.0233, 0.0365, 0.377], ["O", 0.1864, 0.0932, 0.4771], ["O", 0.325, 0.952, 0.6198], ["Si", 0.5674, 0.3666, 0.8072], ["Si", 0.1885, 0.6801, 0.7206], ["O", 0.6587, 0.5282, 0.7904], ["Hf", 0.7196, 0.8299, 0.5295], ["Si", 0.2098, 0.7841, 0.6158], ["Hf", 0.7284, 0.0185, 0.2422], ["Si", 0.837, 0.6504, 0.3033], ["O", 0.0246, 0.3815, 0.4633], ["Hf", 0.7691, 0.696, 0.8313], ["O", 0.594, 0.7275, 0.7021], ["O", 0.757, 0.6767, 0.5482], ["Si", 0.5182, 0.5088, 0.2771], ["O", 0.9316, 0.1758, 0.7712], ["O", 0.4258, 0.3411, 0.4807], ["O", 0.3383, 0.8753, 0.3875], ["O", 0.4621, 0.5159, 0.2236], ["O", 0.7261, 0.3412, 0.9117], ["Si", 0.8294, 0.0838, 0.609], ["Si", 0.6546, 0.7787, 0.4278], ["O", 0.6717, 0.8366, 0.274], ["O", 0.1778, 0.3025, 0.5118], ["O", 0.8604, 0.4796, 0.4399], ["O", 0.4578, 0.2592, 0.7658], ["O", 0.0393, 0.5865, 0.5146], ["O", 0.569, 0.0143, 0.2097], ["H", 0.3046, 0.8925, 0.218], ["H", 0.5557, 0.0618, 0.1824], ["H", 0.9707, 0.1119, 0.1846], ["H", 0.5028, 0.6032, 0.2061], ["H", 0.7621, 0.4404, 0.9027], ["H", 0.4374, 0.4092, 0.8629], ["H", 0.2673, 0.5008, 0.8555], ["H", 0.9248, 0.6573, 0.8994]]}, "definitions": "The barrier for holes is the channel's valence edge less the insulator's, and that for electrons is the insulator's conduction edge less the channel's. By our own rule, the glass's valence edge passes over one filled level for every 20 anions, which in oxides usually puts it 0.2 to 0.7 eV under the highest, and with nitrogen can put it further. Its conduction edge passes over up to as many empty levels that are spread over fewer than ten atoms.", "run_times": ["r²SCAN and HSE06 on the channel in our DFT code, 2 runs (3 to 12 atoms): 8 to 30 s each on 16 vCPUs (AMD EPYC, Intel Xeon).", "melt, quench and vibrations of the glass with PET-MAD, 6 runs (105 atoms): 878 to 936 s each on 4 vCPUs (Intel Xeon).", "r²SCAN relaxation of the glass in our DFT code, 6 runs (105 atoms): 92 to 231 s each on 16 vCPUs (AMD EPYC, Intel Xeon).", "levels of the glass in our DFT code, once with HSE06 and twice with dielectric-dependent PBE0, 6 runs (105 atoms): 227 to 608 s each on 16 vCPUs (AMD EPYC, Intel Xeon).", "melt and quench of the film with PET-MAD, 16 runs (132 atoms): 794 to 2,226 s each on 4 vCPUs (AMD EPYC, Intel Xeon).", "relaxation of the sheet on the film with PET-MAD and D3, 16 runs (168 atoms): 414 to 734 s each on 4 vCPUs (AMD EPYC).", "r²SCAN+rVV10 relaxation of the stack in our DFT code, 16 runs (168 atoms): 65 to 199 s each on 16 vCPUs (AMD EPYC, Intel Xeon)."]}